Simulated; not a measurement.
{"molecule": "V(OH)(OEt)3", "what": "How triethoxo(hydroxo)vanadium ionises, takes up an electron and breaks into ions, in the gas", "formula": "C6H16O4V", "ligands": {"OH": "hydroxo", "OEt": "ethoxo"}, "about": "Each species is calculated as one molecule in vacuum, in its lowest form found. Molecules are chosen to fill series, and some have never been made.", "method": {"program": "PySCF 2.15.1, with density fitting. Our own code converges most of its orbitals, by direct minimisation, moves the atoms, and does some of its sums in a faster order.", "structures": "Relaxed in ωB97X-D3(BJ) and def2-TZVP (def2-SVP on C and H past 12 atoms), with core potentials beyond Kr, and with diffuse s and p functions for an anion. Differences of its forces gave the harmonic vibrations. Hirshfeld's charges and spins rest on spherical, spin-restricted Hartree–Fock atoms in their ground configurations, with fractional fillings.", "search": "A neutral's shapes, conformers and spins were searched with the learned potential OrbMol-v2, and then with DFT. Each ion was relaxed in its likely spins, first in def2-SVP, from the neutral's structure, from forms that the potential proposed and, with up to 8 atoms, from stretched and bent ones. It's the lowest form that any start reached, even if its bonds changed. Other isomers weren't searched for, and may lie lower.", "energies": "Differences of single points on those structures, with all electrons and scalar relativity (X2C), in x2c-TZVPPall with diffuse s, p and d functions (on H, x2c-TZVPall with a diffuse s). Each electronic state is the lowest found in ωB97X-D3(BJ), and the other methods start from it. Open shells are unrestricted, and so is a singlet where that was found to lower it. The main method is ωB97M-V, whose VV10 term is added after convergence, and B2GP-PLYP is a double hybrid. Each species has the spin that is lowest in ωB97M-V, unless all three other functionals put another lower. PBE0, and r²SCAN more so, tend to spread a hole or an extra electron too widely, which makes such ions too stable. An anion counts only if it holds its electron, in ωB97M-V and at its own structure, since the energy of one that doesn't depends on the basis.", "shared_terms": "Every method's value includes the same spin–orbit shift, from two-component X2C with Boettger's screening, in a split-valence basis, with 30% exact and 70% non-collinear Slater exchange, whose spin part is scaled where a transition metal's spin would otherwise change. In tests that scaling itself lowered a state by up to 0.14 eV (2% of an ionisation energy), and which states had it isn't recorded. The shift can also miss much of a degenerate level's lowering, which matters most in small radicals of heavy metals. Adiabatic values and thresholds are for 0 K, with the same unscaled zero-point energies. Vertical ones have none. An affinity is positive where the anion lies below the neutral.", "neutrals_whose_search_was_refined_in_PBE0-D3(BJ)_in_dft": ["V(OH)(OEt)3", "V(OEt)3", "OH", "OEt"]}, "checks_against_measurements": ["On 24 measured vertical ionisation energies of transition metals' compounds (d⁰ and d¹⁰ halides and oxides, metallocenes and two carbonyls), ωB97M-V is off by a mean of 0.22 eV (2.3%), which passes the limit of 5% that was set beforehand, as do its trends. It had no case like this one, so this counts as unchecked.", "On 23 measured adiabatic ionisation energies of transition metals' compounds (small oxides, carbonyls, Cp compounds and three monofluorides), ωB97M-V is off by a mean of 0.22 eV (2.9%), which passes the limit of 5% that was set beforehand, as do its trends. It had no case like this one, so this counts as unchecked.", "On 36 measured adiabatic electron affinities of transition metals' compounds (mostly oxides and carbonyls, with only two halides), ωB97M-V is off by a mean of 0.20 eV (9.8%), which passes the limit of 12% that was set beforehand, as do its trends. It had no case like this one, so this counts as unchecked.", "On 14 measured vertical detachment energies (two thirds of them of metal halides' closed-shell anions), ωB97M-V is off by a mean of 0.13 eV (2.7%), but that is too few to judge. It gave no value for 1 more. Its mean signed error is -2.0%, and its largest is 0.22 eV. Its differences between related molecules are 17% off, and 5 of the 5 that are clearly not zero have the right sign. The other methods' mean errors are PBE0-D3(BJ) 11.1% on 14, r²SCAN-D4 15.0% on 14, B2GP-PLYP-D3(BJ) 5.4% on 14, CCSD(T) 1.2% on 14.", "On 16 measured thresholds of dissociative ionisation (of halomethanes, three hydrides and three carbonyls), ωB97M-V is off by a mean of 0.25 eV (2.1%), which passes the limit of 3% that was set beforehand, as do its trends. It had no case like this one, so this counts as unchecked.", "Vertical affinities and the other thresholds have no check of their own."], "check_of_the_search": "120 of these molecules, of up to 25 atoms, were drawn at random and calculated again from other starts, with twice the search. Of 63 main-group ones, 59 kept their ionisation energies and adiabatic affinity within 0.05 eV (about 0.5% of an ionisation energy), and in 1 a value changed by over 0.2 eV or only one search found the ion. Of 57 with a transition metal, 54 kept their ionisation energies and adiabatic affinity within 0.05 eV (about 0.5% of an ionisation energy), and in none a value changed by over 0.2 eV or only one search found the ion.", "check_in_a_second_code": "Psi4 1.11 repeated ωB97M-V's single points for 56 small molecules drawn at random, from its own first guess and with no search for the electronic state. Of 99 adiabatic ionisation energies and affinities, 88 agree within 0.02 eV (about 0.2% of an ionisation energy, or 1% of an affinity), and 9 differ by over 0.1 eV. In 8 of those Psi4's total energies are the higher, as they would be if it stopped in a higher state. The median difference is 0.3 meV. ", "doubts": ["Some of these results are doubtful; see the notes after them."], "ionisation": {"vertical_ionisation_energy": {"eV": {"ωB97M-V": 7.84, "PBE0-D3(BJ)": 7.56, "r²SCAN-D4": 6.93, "B2GP-PLYP-D3(BJ)": 6.78}, "agreement": "They agree on its sign, and span 1.06 eV (14% of ωB97M-V's).", "of_which_eV": {"spin–orbit": 0.0}}, "adiabatic_ionisation_energy": {"eV": {"ωB97M-V": 7.06, "PBE0-D3(BJ)": 6.82, "r²SCAN-D4": 6.35, "B2GP-PLYP-D3(BJ)": 6.22}, "agreement": "They agree on its sign, and span 0.84 eV (12% of ωB97M-V's).", "of_which_eV": {"zero-point": 0.01, "spin–orbit": 0.0}}, "the_ion's_relaxation_from_the_neutral's_structure_in_ωB97M-V_eV": -0.79, "the_orbital_that_is_emptied_in_ωB97M-V": {"percent_on": {"V 3d": 77, "O 2p": 13, "beyond the free atoms' filled and partly filled shells": 5}, "rms_radius_Å": 1.2, "without_that_electron_it_is_a": "singlet"}}, "attachment": {"vertical_electron_affinity": {"eV": {"ωB97M-V": 0.51, "PBE0-D3(BJ)": 0.34, "r²SCAN-D4": 0.19, "B2GP-PLYP-D3(BJ)": 0.18}, "agreement": "They agree on its sign, and span 0.33 eV (65% of ωB97M-V's).", "of_which_eV": {"spin–orbit": 0.0}}, "adiabatic_electron_affinity": {"eV": {"ωB97M-V": 1.51, "PBE0-D3(BJ)": 1.26, "r²SCAN-D4": 0.9, "B2GP-PLYP-D3(BJ)": 1.15}, "agreement": "They agree on its sign, and span 0.61 eV (40% of ωB97M-V's).", "of_which_eV": {"zero-point": 0.13, "spin–orbit": 0.0}}, "anion's_vertical_detachment_energy": {"eV": {"ωB97M-V": 2.26, "PBE0-D3(BJ)": 1.98, "r²SCAN-D4": 1.48, "B2GP-PLYP-D3(BJ)": 1.78}, "agreement": "They agree on its sign, and span 0.78 eV (35% of ωB97M-V's).", "of_which_eV": {"spin–orbit": 0.0}}, "the_ion's_relaxation_from_the_neutral's_structure_in_ωB97M-V_eV": -0.88, "the_extra_electron's_orbital_in_the_relaxed_anion_in_ωB97M-V": {"percent_on": {"V 3d": 71, "O 2p": 23, "beyond the free atoms' filled and partly filled shells": 5}, "rms_radius_Å": 1.3, "without_that_electron_it_is_a": "doublet"}}, "breaking": {"a_threshold_is": "The least energy that an electron has to bring, for two parts at rest in their lowest forms. An ion can appear later than that, since no barrier or rate of breaking is calculated, and attachment happens only at the molecule's resonances, which aren't calculated either. A negative threshold means that the step gives out energy. To break a bond into neutrals or an ion pair, an electron usually has to excite the molecule first, which can take several eV more than the energy given. Only the breaks that are listed were calculated, and another, such as one within a ligand or the loss of H2 or HX, may need less.", "breaks": [{"parts": [{"species": "V(OEt)3", "name": "triethoxovanadium", "spins": {"V(OEt)3": "triplet", "V(OEt)3⁺": "doublet", "V(OEt)3⁻": "quartet"}, "in_ωB97M-V_eV": {"adiabatic ionisation energy": 6.58, "adiabatic electron affinity": 0.87}}, {"species": "OH", "name": "hydroxyl radical", "spins": {"OH": "doublet", "OH⁺": "triplet", "OH⁻": "singlet"}, "in_ωB97M-V_eV": {"adiabatic ionisation energy": 12.98, "adiabatic electron affinity": 1.7}}], "thresholds": [{"bond dissociation energy at 0 K": "V(OH)(OEt)3 → V(OEt)3 + OH", "eV": {"ωB97M-V": 3.86, "PBE0-D3(BJ)": 3.87, "r²SCAN-D4": 4.25, "B2GP-PLYP-D3(BJ)": 4.16}, "agreement": "They agree on its sign, and span 0.39 eV (10% of ωB97M-V's).", "of_which_eV": {"zero-point": -0.18, "spin–orbit": 0.0}}, {"dissociative ionisation": "e⁻ + V(OH)(OEt)3 → V(OEt)3⁺ + OH + 2 e⁻", "eV": {"ωB97M-V": 10.44, "PBE0-D3(BJ)": 10.26, "r²SCAN-D4": 10.23, "B2GP-PLYP-D3(BJ)": 10.17}, "agreement": "They agree on its sign, and span 0.27 eV (3% of ωB97M-V's).", "of_which_eV": {"zero-point": -0.13, "spin–orbit": 0.0}, "dissociation_energy_of_V(OH)(OEt)3⁺_into_these_in_ωB97M-V_eV": 3.38}, {"dissociative ionisation": "e⁻ + V(OH)(OEt)3 → V(OEt)3 + OH⁺ + 2 e⁻", "eV": {"ωB97M-V": 16.83, "PBE0-D3(BJ)": 16.82, "r²SCAN-D4": 17.25, "B2GP-PLYP-D3(BJ)": 17.09}, "agreement": "They agree on its sign, and span 0.43 eV (3% of ωB97M-V's).", "of_which_eV": {"zero-point": -0.22, "spin–orbit": 0.0}, "dissociation_energy_of_V(OH)(OEt)3⁺_into_these_in_ωB97M-V_eV": 9.78}, {"dissociative attachment": "e⁻ + V(OH)(OEt)3 → V(OEt)3⁻ + OH", "eV": {"ωB97M-V": 2.99, "PBE0-D3(BJ)": 3.07, "r²SCAN-D4": 3.61, "B2GP-PLYP-D3(BJ)": 3.42}, "agreement": "They agree on its sign, and span 0.62 eV (21% of ωB97M-V's).", "of_which_eV": {"zero-point": -0.27, "spin–orbit": 0.0}, "dissociation_energy_of_V(OH)(OEt)3⁻_into_these_in_ωB97M-V_eV": 4.49}, {"dissociative attachment": "e⁻ + V(OH)(OEt)3 → V(OEt)3 + OH⁻", "eV": {"ωB97M-V": 2.15, "PBE0-D3(BJ)": 2.29, "r²SCAN-D4": 2.64, "B2GP-PLYP-D3(BJ)": 2.42}, "agreement": "They agree on its sign, and span 0.49 eV (23% of ωB97M-V's).", "of_which_eV": {"zero-point": -0.18, "spin–orbit": 0.0}, "dissociation_energy_of_V(OH)(OEt)3⁻_into_these_in_ωB97M-V_eV": 3.66}, {"ion pair": "e⁻ + V(OH)(OEt)3 → V(OEt)3⁺ + OH⁻ + e⁻", "eV": {"ωB97M-V": 8.73, "PBE0-D3(BJ)": 8.69, "r²SCAN-D4": 8.61, "B2GP-PLYP-D3(BJ)": 8.44}, "agreement": "They agree on its sign, and span 0.29 eV (3% of ωB97M-V's).", "of_which_eV": {"zero-point": -0.13, "spin–orbit": 0.0}}]}, {"parts": [{"species": "V(OH)(OEt)2", "name": "diethoxo(hydroxo)vanadium", "spins": {"V(OH)(OEt)2": "triplet", "V(OH)(OEt)2⁺": "doublet", "V(OH)(OEt)2⁻": "quartet"}, "in_ωB97M-V_eV": {"adiabatic ionisation energy": 6.91, "adiabatic electron affinity": 0.83}}, {"species": "OEt", "name": "ethoxyl radical", "spins": {"OEt": "doublet", "OEt⁺": "singlet", "OEt⁻": "singlet"}, "in_ωB97M-V_eV": {"adiabatic ionisation energy, to OEt⁺ (rearranged)": 6.28, "adiabatic electron affinity": 1.55}, "notes": ["OEt⁺ has 1 stretched or broken C–H bond (1.89 Å) and 1 new O–H contact at a bonding distance (0.98 Å).", "In the search's def2-SVP, the lowest form with the neutral's bonds is a triplet 3.9 eV higher, which may not be a minimum."]}], "thresholds": [{"bond dissociation energy at 0 K": "V(OH)(OEt)3 → V(OH)(OEt)2 + OEt", "eV": {"ωB97M-V": 3.3, "PBE0-D3(BJ)": 3.31, "r²SCAN-D4": 3.66, "B2GP-PLYP-D3(BJ)": 3.7}, "agreement": "They agree on its sign, and span 0.40 eV (12% of ωB97M-V's).", "of_which_eV": {"zero-point": -0.22, "spin–orbit": 0.0}}, {"dissociative ionisation": "e⁻ + V(OH)(OEt)3 → V(OH)(OEt)2⁺ + OEt + 2 e⁻", "eV": {"ωB97M-V": 10.21, "PBE0-D3(BJ)": 10.05, "r²SCAN-D4": 10.0, "B2GP-PLYP-D3(BJ)": 10.11}, "agreement": "They agree on its sign, and span 0.21 eV (2% of ωB97M-V's).", "of_which_eV": {"zero-point": -0.19, "spin–orbit": 0.0}, "dissociation_energy_of_V(OH)(OEt)3⁺_into_these_in_ωB97M-V_eV": 3.15}, {"dissociative ionisation": "e⁻ + V(OH)(OEt)3 → V(OH)(OEt)2 + OEt⁺ (rearranged) + 2 e⁻", "eV": {"ωB97M-V": 9.58, "PBE0-D3(BJ)": 9.71, "r²SCAN-D4": 10.1, "B2GP-PLYP-D3(BJ)": 9.98}, "agreement": "They agree on its sign, and span 0.52 eV (5% of ωB97M-V's).", "of_which_eV": {"zero-point": -0.1, "spin–orbit": 0.0}, "dissociation_energy_of_V(OH)(OEt)3⁺_into_these_in_ωB97M-V_eV": 2.53}, {"dissociative attachment": "e⁻ + V(OH)(OEt)3 → V(OH)(OEt)2⁻ + OEt", "eV": {"ωB97M-V": 2.47, "PBE0-D3(BJ)": 2.52, "r²SCAN-D4": 3.04, "B2GP-PLYP-D3(BJ)": 2.97}, "agreement": "They agree on its sign, and span 0.57 eV (23% of ωB97M-V's).", "of_which_eV": {"zero-point": -0.31, "spin–orbit": 0.0}, "dissociation_energy_of_V(OH)(OEt)3⁻_into_these_in_ωB97M-V_eV": 3.98}, {"dissociative attachment": "e⁻ + V(OH)(OEt)3 → V(OH)(OEt)2 + OEt⁻", "eV": {"ωB97M-V": 1.76, "PBE0-D3(BJ)": 1.85, "r²SCAN-D4": 2.17, "B2GP-PLYP-D3(BJ)": 2.09}, "agreement": "They agree on its sign, and span 0.41 eV (23% of ωB97M-V's).", "of_which_eV": {"zero-point": -0.21, "spin–orbit": 0.0}, "dissociation_energy_of_V(OH)(OEt)3⁻_into_these_in_ωB97M-V_eV": 3.26}, {"ion pair": "e⁻ + V(OH)(OEt)3 → V(OH)(OEt)2⁺ + OEt⁻ + e⁻", "eV": {"ωB97M-V": 8.66, "PBE0-D3(BJ)": 8.59, "r²SCAN-D4": 8.5, "B2GP-PLYP-D3(BJ)": 8.5}, "agreement": "They agree on its sign, and span 0.16 eV (2% of ωB97M-V's).", "of_which_eV": {"zero-point": -0.18, "spin–orbit": 0.0}}]}], "notes": ["In ωB97M-V the lowest dissociative ionisation here is e⁻ + V(OH)(OEt)3 → V(OH)(OEt)2 + OEt⁺ (rearranged) + 2 e⁻, at 9.58 eV. Another is lower in r²SCAN-D4.", "Of the thresholds given, the lowest whose ion keeps its own bonds is e⁻ + V(OH)(OEt)3 → V(OH)(OEt)2⁺ + OEt + 2 e⁻, at 10.21 eV.", "In ωB97M-V the lowest dissociative attachment here is e⁻ + V(OH)(OEt)3 → V(OH)(OEt)2 + OEt⁻, at 1.76 eV. It's the lowest in the other methods too."]}, "structures": [{"species": "V(OH)(OEt)3", "spin": "doublet", "⟨S²⟩_in_ωB97M-V": 0.76, "in_ωB97X-D3(BJ)": {"parts": [{"part": "V", "count": 1, "Hirshfeld_charge_e": 0.56, "Hirshfeld_spin": 0.93}, {"part": "OH", "count": 1, "distances_Å": {"V–O": 1.795}, "Hirshfeld_charge_e": -0.18, "Hirshfeld_spin": 0.03}, {"part": "OEt", "count": 2, "distances_Å": {"V–O": 1.76}, "Hirshfeld_charge_e": -0.12, "Hirshfeld_spin": 0.0}, {"part": "OEt", "count": 1, "distances_Å": {"V–O": 1.782}, "Hirshfeld_charge_e": -0.15, "Hirshfeld_spin": 0.03}], "angles_degrees": {"O–V–O": [103, 107, 110, 111, 114]}, "zero_point_energy_eV": 6.163, "atoms_Å": "V 0.000 0.000 0.000; O -1.398 -1.102 -0.233; H -1.224 -2.043 -0.099; C 1.382 1.138 -3.682; C 0.667 0.176 -2.748; O 0.397 0.819 -1.507; H 1.577 0.655 -4.653; H 2.344 1.457 -3.251; H 0.767 2.035 -3.854; H -0.289 -0.159 -3.187; H 1.285 -0.724 -2.574; C 3.502 -0.375 -0.363; C 2.616 -0.676 0.836; O 1.321 -1.112 0.441; H 3.086 0.453 -0.958; H 3.589 -1.262 -1.011; H 4.513 -0.087 -0.032; H 3.060 -1.479 1.450; H 2.530 0.219 1.481; C -2.042 0.556 2.915; C -0.543 0.679 2.696; O -0.254 1.084 1.362; H -2.538 1.520 2.724; H -2.255 0.253 3.953; H -2.470 -0.194 2.233; H -0.109 1.439 3.370; H -0.036 -0.280 2.912"}}, {"species": "V(OH)(OEt)3⁺", "spin": "singlet", "spins_relaxed": ["singlet", "triplet"], "starts_relaxed": {"by the learned potential": 44, "by DFT": 4}, "in_ωB97X-D3(BJ)": {"parts": [{"part": "V", "count": 1, "Hirshfeld_charge_e": 0.71}, {"part": "OH", "count": 1, "distances_Å": {"V–O": 1.728}, "Hirshfeld_charge_e": -0.03}, {"part": "OEt", "count": 3, "distances_Å": {"V–O": 1.684}, "Hirshfeld_charge_e": 0.11}], "angles_degrees": {"O–V–O": [107, 109, 110, 111, 112]}, "zero_point_energy_eV": 6.171, "atoms_Å": "V 0.000 0.000 0.000; O 0.173 -1.181 -1.250; H -0.477 -1.475 -1.905; C 1.915 1.827 2.433; C 2.195 1.685 0.952; O 1.549 0.499 0.431; H 0.838 1.961 2.626; H 2.273 0.948 2.989; H 2.441 2.713 2.820; H 1.823 2.542 0.369; H 3.266 1.550 0.742; C -1.629 3.424 0.489; C -2.076 2.099 -0.089; O -0.921 1.316 -0.484; H -1.033 3.280 1.403; H -1.039 3.995 -0.242; H -2.517 4.019 0.753; H -2.676 2.224 -1.003; H -2.642 1.492 0.635; C 0.576 -2.370 2.449; C -0.559 -1.378 2.587; O -0.763 -0.661 1.344; H 1.527 -1.860 2.227; H 0.694 -2.916 3.396; H 0.367 -3.102 1.655; H -0.363 -0.617 3.357; H -1.519 -1.868 2.805"}}, {"species": "V(OH)(OEt)3⁻", "spin": "triplet", "⟨S²⟩_in_ωB97M-V": 2.01, "spins_relaxed": ["singlet", "triplet"], "starts_relaxed": {"by the learned potential": 44, "by DFT": 4}, "in_ωB97X-D3(BJ)": {"parts": [{"part": "V", "count": 1, "Hirshfeld_charge_e": 0.43, "Hirshfeld_spin": 1.79}, {"part": "OH", "count": 1, "distances_Å": {"V–O": 1.896}, "Hirshfeld_charge_e": -0.31, "Hirshfeld_spin": 0.05}, {"part": "OEt", "count": 3, "distances_Å": {"V–O": 1.888}, "Hirshfeld_charge_e": -0.38, "Hirshfeld_spin": 0.05}], "angles_degrees": {"O–V–O": [105, 106, 107, 108, 114, 117]}, "zero_point_energy_eV": 6.038, "atoms_Å": "V 0.000 0.000 0.000; O -1.822 -0.524 0.019; H -2.051 -1.286 -0.523; C 1.074 3.248 -1.187; C 0.177 2.182 -1.819; O 0.628 0.891 -1.542; H 0.714 4.268 -1.419; H 2.105 3.146 -1.565; H 1.089 3.112 -0.094; H -0.865 2.337 -1.456; H 0.139 2.339 -2.920; C 3.101 -0.998 1.261; C 2.423 -1.537 -0.002; O 1.034 -1.579 0.114; H 2.838 -1.623 2.131; H 2.756 0.029 1.466; H 4.201 -0.987 1.154; H 2.733 -0.912 -0.868; H 2.808 -2.562 -0.205; C -1.485 1.083 3.104; C -0.025 0.806 2.739; O 0.272 1.201 1.434; H -1.700 2.160 3.011; H -1.709 0.767 4.139; H -2.147 0.539 2.410; H 0.639 1.343 3.453; H 0.180 -0.278 2.890"}}], "notes_on_the_results": {"doubts": ["OEt keeps 1 imaginary mode, of up to 64i cm⁻¹, which pushing the atoms that way didn't remove."]}, "run_times": ["ωB97X-D3(BJ) relaxations of a neutral species, with its vibrations, and its single points in four functionals and with spin–orbit coupling, and its ions at that structure, its Hartree–Fock orbitals and its dipole in small fields, in PySCF, 2 runs (25 to 27 atoms): 2,997 to 4,434 s each on 16 vCPUs (AMD EPYC).", "search over the ions' shapes, conformers and spins, with the learned potential OrbMol-v2, 4 runs (8 to 27 atoms): 68 to 240 s each on 4 vCPUs (AMD EPYC, Intel Xeon).", "ωB97X-D3(BJ) relaxations of a cation, with its vibrations, and its single points in four functionals and with spin–orbit coupling, in PySCF, 2 runs (25 to 27 atoms): 1,877 to 2,497 s each on 16 vCPUs (AMD EPYC, Intel Xeon).", "ωB97X-D3(BJ) relaxations of an anion, with its vibrations, and its single points in four functionals and with spin–orbit coupling, in PySCF, 2 runs (25 to 27 atoms): 3,714 to 4,655 s each on 16 vCPUs (AMD EPYC, Intel Xeon).", "ωB97X-D3(BJ) relaxations of a neutral species, with its vibrations, and its single points in four functionals and with spin–orbit coupling, and its ions at that structure, its Hartree–Fock orbitals and its dipole in small fields, in PySCF, 2 runs (2 to 8 atoms): 21 to 363 s each on 4 vCPUs (AMD EPYC).", "ωB97X-D3(BJ) relaxations of a cation, with its vibrations, and its single points in four functionals and with spin–orbit coupling, in PySCF, 2 runs (2 to 8 atoms): 16 to 271 s each on 4 vCPUs (AMD EPYC).", "ωB97X-D3(BJ) relaxations of an anion, with its vibrations, and its single points in four functionals and with spin–orbit coupling, in PySCF, 2 runs (2 to 8 atoms): 16 to 289 s each on 4 vCPUs (AMD EPYC).", "search over shapes, conformers and spins, with the learned potential OrbMol-v2 (19 atoms): 110 s on 4 vCPUs (AMD EPYC).", "ωB97X-D3(BJ) relaxations of a neutral species, with its vibrations, and its single points in four functionals and with spin–orbit coupling, and its ions at that structure, its Hartree–Fock orbitals and its dipole in small fields, in PySCF (19 atoms): 5,161 s on 8 vCPUs (AMD EPYC).", "ωB97X-D3(BJ) relaxations of a cation, with its vibrations, and its single points in four functionals and with spin–orbit coupling, in PySCF (19 atoms): 2,287 s on 8 vCPUs (AMD EPYC).", "ωB97X-D3(BJ) relaxations of an anion, with its vibrations, and its single points in four functionals and with spin–orbit coupling, in PySCF (19 atoms): 3,407 s on 8 vCPUs (AMD EPYC)."]}